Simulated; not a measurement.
{"film": "Mo5Si3", "face": "Mo₅Si₃(110)", "precursor": "MoI4", "co_reactants": ["SiH4", "H2"], "about": "A calculated cycle of thermal atomic layer deposition (ALD), in growth on one face of the film itself, so it says nothing of nucleation on another material. Its values are calculated, and use a measurement only where they say so. The precursor and the process may never have been tried, and volatility wasn't calculated. * marks an adsorbed species, (g) a gas and (s) a solid. Formulas show which atoms are joined, and no multiple bonds.", "caveat": "In rev-vdW-DF2's tests of this slab with Cl, CO and an adatom, a finer k-mesh than the energies' moved an energy of adsorption by up to 0.01 eV (0.7%), a wider cell (where the site was the same) by 0.010 eV (0.5%), and more held layers by 0.11 eV (5.8%), where the percentages are of those energies' mean size.", "series": ["Thermal ALD on Mo₅Si₃(110) with SiH4 and then H2, in which the metal's precursor changes", "Thermal ALD on Mo₅Si₃(110) from MoI4, in which the co-reactant changes", "Thermal ALD from MoI4 and SiH4 and then H2, in which the film or its face changes"], "conditions": "MoI4 at 10 Pa for 2 s, then SiH4 at 100 Pa for 10 s, then H2 at 100 Pa for 10 s, each followed by 5 s in vacuum.", "method": {"slab": "The slab was cut from the crystal at rev-vdW-DF2's lattice (a = 9.661, c = 4.905 Å), and is 6.8 Å thick, with its lowest 39% of atoms held and Si outermost. In rev-vdW-DF2 it had the lowest surface energy of 18 endings of 3 low-index faces that aren't polar, each in its smallest cell, at chemical potentials midway between those of the film's equilibria with its two neighbouring solids.", "dft": "Plane-wave PAW DFT in our DFT code. Each adsorbed fragment and each step was calculated alone on a slab about 11 to 14 Å wide. Learned potentials proposed poses and paths, and rev-vdW-DF2 gave the structures and the adsorbates' harmonic vibrations. r²SCAN+rVV10, optB88-vdW and RPBE are single points on those. optB88-vdW is close kin to rev-vdW-DF2, so their agreement shows little. RPBE has no dispersion, and can leave a molecule unbound on those structures, which acts as a false barrier to its landing, so its kinetics means little for bulky precursors.", "network": "The steps were listed by rule: the loss of each ligand, the scissions of small fragments, chosen transfers of H and of ligands, and the ways to volatile products. A step outside that list may be faster. A metal complex or silane that any of our cycles doses is taken only in the pose in which it lands, even where a step makes it on the face. Some have a form that is lower by 0.2 to about 2 eV, so such a step can be far too slow.", "rates": "Harmonic transition-state theory, on the adsorbates' own modes less a saddle's lowest, with those under 50 cm⁻¹ raised to that, and ideal gases with their full entropy. There's no tunnelling, and equivalent paths count once. Diffusion and a molecule's landing in its adsorbed state are assumed to have no barrier. An atom joins or leaves a solid, with no barrier, as a bare adatom. On a flat face a lone one usually lies well above the solid, so the last ligand may leave more easily at a real step or island. A metal atom can also do so with one of the face's O, as at a kink, and in a further run with one halogen. Either can give etching, which may or may not be real. Where DFT's layers of a compound film's own elements, or of Al or Zn, gather into islands, atoms also pass straight between those and the solids, which can speed etching as well as growth, though a step's values are a lone adatom's. Other atoms first have to leave theirs.", "simulation": "Our own mean-field rate equations, with 15 sites a nm² and nothing fitted to measurements, ran from the clean face for up to 100 cycles. Residues can go on building up for thousands, so even a growth that isn't marked as still changing may later fall, or stop. By-products never return, one with a metal, Si or B but no C or H leaves no faster than its vapour pressure in that functional allows (where it isn't also a reactant, and the calculated solids and 100 Pa of O2 can make it up; RPBE's is often many powers of ten above the others', and can give false etching), and the face keeps its structure. In a cycle, residues stay on top and block the face, and a solid that their chemical potentials favour is only noted. The precursor was also run by itself, on the steps that all its cycles on this face share, and once more with its metal's carbides, nitrides, oxides and phosphides free to grow and one atomic layer of the film within reach. Any carbon of its own can also become graphite, with no barrier, in a third such run, and in no other. In those three its own O, and its N except on a nitride, are crowded as its other fragments are. No other solid has a surface of its own, so the model can miss the growth of an oxide that ends a real window. The cycles ended sooner only where they repeated exactly, or were very slow to integrate. Any others are marked as still changing if their deposit varied by over 5% plus 0.005 atoms a nm² in the last 30, unless they swing. A swing's mean can depend on the time steps. The metal and each calculated compound of the film's two elements can grow, with no barrier to nucleation or to mixing, though a bare metal atom reaches a compound only through its pure solid, and one atomic layer of the earlier film can react in each cycle, or in the whole of a reactant's run by itself. Many windows rest on that depth. Si or B that nothing takes up stays adsorbed, so its dose limits itself by assumption. Bare foreign adatoms that are under 1e-20 a site name no solid, unless the face also holds islands of them, or bare carbon chains.", "crowding": "A fragment's binding weakens as in DFT's layers of it, or of one with the same two or more atoms other than H, and steeply beyond the densest, which a small cell can make too sharp for a large ligand. Any other, and NH3, is raised by the layer's spreading pressure times its van der Waals footprint, and if it's volatile by at most its binding. Any attraction in DFT's layers is left out, unless single atoms gather into islands. A gas with a calculated vapour pressure counts as volatile above 1e-4 Pa, a sharp switch that can itself start or stop the growth. Only this cycle's own layers lend their curves, so another cycle on this face may crowd the same fragment differently. A molecule that may lie on top of the layer takes almost no room, so one that evaporates slowly can pile up past a layer. A metal complex's saddle is raised as its reactants are, and any other by the mean of its two sides. There are no hydrogen bonds between unlike species, so NH3 and H2O are hindered too much. In 5678 of our rev-vdW-DF2 calculations of a fragment or a saddle in a layer of another, made after this rule was chosen, the mean rise was 0.52 eV, and 0.80 eV by this rule, whose mean error was 0.50 eV (77% of the rises' mean size). 40% of those layers were of O, CO, Cl or F, and 75% on pure metals. A full layer can jam, since a step's products need their whole size in it, which can give a false lack of growth. Growth can be very sensitive to those sizes: making one residue 7% smaller cut one cycle's a hundredfold, and giving fragments that differ only in H their own sizes, in place of one, moved some onsets by over 200 K, in several functionals alike. The model also assumes that H crowds only H, that bare metal atoms crowd only each other, that a co-reactant's own O, N, halogen, Si, B, Al or Zn species crowd only each other (but for O beside a halide or oxide precursor), and that all the rest crowd each other. In DFT's layers those groups do crowd each other. The assumption stands in for a real layer's defects and for reactions on top of it, so the groups' amounts can add up to more than a real face holds. One further run has a single group."}, "checks_against_measurements": ["This model missed our pass mark against published processes (70% of each outcome right, and temperatures within 50 K, better than guessing their median and 75% in order). So did an earlier version, whose cases guided its changes. It ran at its own doses, on flat faces, and is fitted to no case, but wasn't built blind to any. Growth counted, self-limited or not, at any temperature that the paper tried, unless one foreign solid stayed favoured. The figures are rev-vdW-DF2's. Its new cases are too few for a pass. Of 6 processes that grew the metal, it grew it in 3, but all of those are just old cases with one more dose. In 6 that grew an oxide or a nitride, it grew no metal, but nothing else either. For 7 precursors, its temperatures of decomposition were a mean 219 K from the published ones (42% of the absolute temperature; +162 K with its sign), or 120 K (23%; +40 K) if their carbon can become graphite, against 85 K for guessing their median. Many of the published ones are only upper bounds, and one is disputed. On the old cases, which are no test of the changes, it grew the metal in 19 of the 24 that did (RPBE in 4, and rev-vdW-DF2 in 2 if every adsorbate crowds every other), and wrongly in 3 of the 11 that didn't. It was off by 78 K (16%; +58 K) in 18 lowest reported temperatures of growth, against 47 K for guessing, and by 267 K (50%; +255 K) in 8 of decomposition, or 126 K (24%; +37 K) with graphite, against 86 K. Temperatures outside 50 to 650 °C count as those ends, and without graphite 9 of the 15 precursors didn't decompose below 650 °C. Most of the processes that grew the metal burn the ligands of Ru, Rh or Ir, and none confirms the model's growth from a chloride, or of a silicide or an aluminide.", "The model also missed our pass mark on published processes for Co, Cu, Ni, Pt, W and four nitrides, with no silicide or aluminide among them. They were listed beforehand, but the model was then changed after runs on closely related cycles, and a few weren't calculated. In rev-vdW-DF2 it grew the metal in 13 of 15 that did (7 if every adsorbate crowds every other, and 4 in RPBE), though two of those were only a Cu precursor's own decomposition. The count stayed at 13 until more of nitrogen's steps were added, which made it 14, but that came after these results had been seen, so the gain is no test. It grew the metal in just 2 of 12 more that had been set aside as poorer tests. It grew a conducting nitride in 2 of 10 that did, and only from 450 °C. Of 28 that gave an oxide, another nitride or nothing, it wrongly grew the conductor in 11 (4 with that crowding), and nothing in 14. With O₂ or O₃ as the only co-reactant, all 12 processes of Co, Cu, Ni and W really gave oxides, but it gave the metal in 7. It was off by a mean 122 K (23% of the absolute temperature; +89 K with its sign) in 11 lowest reported temperatures of growth, most of all on the nitrides, against 79 K for guessing their median. In 11 temperatures of decomposition, many only bounds and none on Cu or Ni, it was off by 264 K (51%; +264 K), or 135 K (26%; +84 K) with graphite, against 66 K. Those figures count as 650 °C the 2 that didn't grow below that, and the 7 that didn't decompose (1 with graphite).", "Against the tabulated enthalpies of 26 whole reactions of 12 precursors (halides, carbonyls and RuO₄), for each molecule of precursor, the mean absolute error was 1.57 eV (47% of the mean size) in rev-vdW-DF2, 1.59 (47%) in r²SCAN+rVV10, 1.94 (57%) in optB88-vdW and 1.76 (52%) in RPBE. Every one was too far uphill in every method, so the methods' spread doesn't show this error. VASP repeated three of them in all but RPBE, and was a further 0.05 to 0.36 eV uphill (2% to 13% of the error). In rev-vdW-DF2, 93 differences between them of over 0.3 eV (5.1 on average) were 15% off, and 95% had the right sign. So rev-vdW-DF2 missed our pass mark (0.5 eV and 15%). For 3 that burn two precursors' ligands, the mean absolute error was 5.53 eV (8.9% of the mean size) in rev-vdW-DF2, 4.46 (7.1%) in r²SCAN+rVV10, 5.67 (9.1%) in optB88-vdW and 4.88 (7.8%) in RPBE. So rev-vdW-DF2 missed our pass mark (the same).", "Against 15 barriers of small molecules on Ru, Rh, Ir and NiAl, derived from measurements (three are those of functionals that match molecular beams, one of them RPBE), the mean absolute error was 0.41 eV (46% of the mean size) in rev-vdW-DF2, 0.50 (55%) in r²SCAN+rVV10, 0.35 (39%) in optB88-vdW and 0.16 (18%) in RPBE. On average rev-vdW-DF2 put the 7 from the gas 0.56 eV (77%) too low, the 5 splittings on the surface 0.29 eV (31%) too low and the 3 recombinations 0.28 eV (22%) too high. In rev-vdW-DF2, 29 differences between them of over 0.2 eV (0.87 on average) were 58% off, and 86% had the right sign. So rev-vdW-DF2 missed our pass mark (0.2 eV and 25%, with differences under 50% off and 85% right in sign). RPBE met it. Trends between faces are barely tested. No measured case had a halogen, a precursor or a large ligand, or was on Mo or a silicide.", "Against 9 binding energies of H, O and small molecules on Ru, Rh and Ir, derived from measurements, the mean absolute error was 0.33 eV (29% of the mean size) in rev-vdW-DF2, 0.49 (43%) in r²SCAN+rVV10, 0.33 (29%) in optB88-vdW and 0.29 (25%) in RPBE. In rev-vdW-DF2, all of them were too strong. RPBE's error is mostly that of NH₃ and two alkanes, which it binds too weakly or not at all. In rev-vdW-DF2, 7 differences between them of over 0.2 eV (0.61 on average) were 25% off, and 100% had the right sign. So rev-vdW-DF2 missed our pass mark (0.2 eV and 25%, with differences under 50% off and 85% right in sign). Trends between faces are barely tested. No measured case had a halogen, a precursor or a large ligand, or was on Mo or a compound."], "this_network": {"fragments": 25, "steps": {"with a saddle": 26, "with no saddle on their lowest proposed path": 1, "with an estimated top": 7, "dropped, since a fragment of theirs falls apart by itself": 1}, "layers": 6}, "how_steps_are_given": "Each functional's list is the reaction energy and the barrier (electronic, in eV), and log10 of the rate constant per second at 200, 300 and 400 °C. All are for the bare face, and count from reactants that lie apart, so crowding changes them. A rate is the constant times each reactant's coverage, and a landing's is for one site at its dose's pressure. The bonds and the prefactor are rev-vdW-DF2's, and the prefactor goes with the electronic barrier at 300 °C. The lists of fastest steps rank only scissions, chosen transfers and desorption, and not additions or most other reverse steps, which may be faster.", "cycle": {"simulation": "rev-vdW-DF2's at 400 °C", "outcome": "unlimited growth, off the film's composition", "its last cycle's balance for each Mo atom, to two figures, without traces but with side reactions, which an endless supply of gas can make huge": "1.2 MoI4(g) + 3.3 SiH4(g) → MoSi2(s) + 0.2 MoI3(g) + 1.3 SiI2(g) + 6.5 H2(g) + 0.58 I2(g) + 0.32 HI(g) + 0.099 I(g)", "doubt": "For its gases to leave at 400 °C, the model's crowding has to weaken their binding: I2's by at least 1.7 eV. On a real face they may stay, or react in another way.", "route": "One closed route along that cycle's net flows, for one unit of MoSi2. Others run beside it, so its net reaction needn't be the balance. On balance this route takes up no H2.", "net": {"reaction": "MoI4(g) + 4 SiH4(g) → MoSi2(s) + 2 SiI2(g) + 8 H2(g)", "electronic energy, and free energy at 200, 300 and 400 °C with each gas at 1 bar, in eV": {"rev-vdW-DF2": [-1.05, -4.01, -4.56, -5.13], "r²SCAN+rVV10": [-0.12, -3.09, -3.64, -4.21], "optB88-vdW": [-0.35, -3.32, -3.87, -4.44], "RPBE": [-0.33, -3.29, -3.84, -4.41]}, "agreement": "The functionals agree on the sign at 300 °C, where they differ by up to 0.92 eV, or 23% of its mean size.", "by_other_methods": {"about": "Enthalpy at 298 K, partly from measurement. The gases and the solid's free atoms are in each method, in Gaussians, with rev-vdW-DF2's vibrations. The atoms condense by their elements' measured enthalpies of sublimation (CRC Handbook, 2000), and a compound forms from its elements in rev-vdW-DF2. It has no spin–orbit coupling, whose lowering of a heavy atom would put deposition further downhill. No rate or simulation uses it. Against the tabulated enthalpies of 12 reductions of gaseous halides and oxides by H₂, the mean absolute error was 0.46 eV (20% of the mean size) in ωB97M-V, 0.55 (23%) in ωB97M(2) and 0.35 (15%) in CCSD(T). So ωB97M-V missed our pass mark (0.5 eV and 15%). On the 26 reactions by which the slabs' methods were checked, the mean absolute error was 0.72 eV (21% of the mean size) in ωB97M-V, 0.85 (25%) in ωB97M(2) and 0.32 (9.4%) in CCSD(T). On the 3 that burn ligands, the mean absolute error was 1.68 eV (2.7% of the mean size) in ωB97M-V, 1.68 (2.7%) in ωB97M(2) and 0.32 (2.1%) in CCSD(T) (on the 1 that gave a value). No scored case had Rh or Ir.", "enthalpy_at_25_°C_eV": {"CCSD(T)": -1.64, "ωB97M-V": -1.77, "ωB97M(2)": -1.11}}}, "doses": [{"dose": "MoI4", "sum": "MoI4(g) + 4 Si* → MoSi2(s) + 2 SiI2(g)", "steps": [{"step": "MoI4(g) → MoI4*", "rev-vdW-DF2": [-3.69, 0.0, 3.5, 3.5, 3.4], "r²SCAN+rVV10": [-3.5, 0.0, 3.5, 3.5, 3.4], "optB88-vdW": [-3.6, 0.0, 3.5, 3.5, 3.4], "RPBE": [-1.73, 0.0, 3.5, 3.5, 3.4]}, {"step": "MoI4* → MoI3* + I*, with no saddle by assumption", "note": "Many starts of MoI4* fell apart as they relaxed on the learned potential PET-MAD, so the simulation lets it split and rejoin with no saddle, beside any path that has one. DFT didn't test that.", "reaction_energy_eV": {"rev-vdW-DF2": -2.36, "r²SCAN+rVV10": -2.5, "optB88-vdW": -2.23, "RPBE": -2.15}}, {"step": "MoI3* → MoI2* + I*", "rev-vdW-DF2": [-0.49, 0.33, 8.7, 9.3, 9.7], "r²SCAN+rVV10": [-0.56, 0.3, 9.0, 9.6, 10.0], "optB88-vdW": [-0.47, 0.35, 8.4, 9.1, 9.6], "RPBE": [-0.35, 0.38, 8.1, 8.8, 9.3], "bonds_at_the_saddle": "Mo–I 4.11 Å", "log10_prefactor": 12.2}, {"step": "MoI2* → MoI* + I*", "rev-vdW-DF2": [0.6, 1.5, -3.3, -0.5, 1.5], "r²SCAN+rVV10": [0.64, 1.58, -4.1, -1.2, 0.9], "optB88-vdW": [0.56, 1.46, -2.9, -0.2, 1.8], "RPBE": [0.49, 1.24, -0.5, 1.8, 3.4], "bonds_at_the_saddle": "Mo–I 4.02 Å", "log10_prefactor": 12.7}, {"step": "MoI* → Mo* + I*", "rev-vdW-DF2": [0.61, 1.25, -0.4, 1.9, 3.5], "r²SCAN+rVV10": [0.68, 1.43, -2.3, 0.3, 2.2], "optB88-vdW": [0.58, 1.16, 0.5, 2.6, 4.1], "RPBE": [0.54, 1.29, -0.9, 1.5, 3.2], "bonds_at_the_saddle": "Mo–I 3.61 Å", "log10_prefactor": 12.8}, {"step": "Si* + I* → SiI*", "times": "2", "rev-vdW-DF2": [0.4, 0.86, 3.4, 5.0, 6.2], "r²SCAN+rVV10": [0.39, 1.0, 1.9, 3.8, 5.1], "optB88-vdW": [0.33, 0.75, 4.6, 6.0, 7.0], "RPBE": [0.23, 0.89, 3.1, 4.8, 5.9], "bonds_at_the_saddle": "Si–I 4.07 Å", "log10_prefactor": 12.6}, {"step": "SiI* + I* → SiI2*", "times": "2", "rev-vdW-DF2": [0.65, 0.95, 2.5, 4.3, 5.5], "r²SCAN+rVV10": [0.7, 1.04, 1.6, 3.5, 4.9], "optB88-vdW": [0.6, 0.92, 2.8, 4.5, 5.7], "RPBE": [0.59, 0.9, 3.0, 4.7, 5.9], "bonds_at_the_saddle": "Si–I 2.77 Å", "log10_prefactor": 12.6}, {"step": "SiI2* → SiI2(g)", "times": "2", "rev-vdW-DF2": [2.82, 2.82, -11.7, -6.7, -3.1], "r²SCAN+rVV10": [3.13, 3.13, -15.0, -9.4, -5.4], "optB88-vdW": [2.81, 2.81, -11.6, -6.6, -3.1], "RPBE": [1.84, 1.84, -1.2, 2.0, 4.2], "log10_prefactor": 18.1}, {"step": "Mo* → Mo(s)", "reaction_energy_eV": {"rev-vdW-DF2": -1.62, "r²SCAN+rVV10": -1.6, "optB88-vdW": -1.6, "RPBE": -1.41}}, {"step": "1/2 Mo(s) + Si* → 1/2 MoSi2(s)", "times": "2", "reaction_energy_eV": {"rev-vdW-DF2": -0.9, "r²SCAN+rVV10": -0.98, "optB88-vdW": -0.83, "RPBE": -0.88}}]}, {"dose": "SiH4", "sum": "4 SiH4(g) → 8 H2(g) + 4 Si*", "steps": [{"step": "SiH4(g) → SiH4*", "times": "4", "rev-vdW-DF2": [-1.12, 0.0, 5.2, 5.1, 5.1], "r²SCAN+rVV10": [-1.26, 0.0, 5.2, 5.1, 5.1], "optB88-vdW": [-1.0, 0.0, 5.2, 5.1, 5.1], "RPBE": [-0.52, 0.0, 5.2, 5.1, 5.1]}, {"step": "SiH4* → SiH3* + H*, with no saddle by assumption", "times": "4", "note": "Many starts of SiH4* fell apart as they relaxed on the learned potential PET-MAD, so the simulation lets it split and rejoin with no saddle, beside any path that has one. DFT didn't test that.", "reaction_energy_eV": {"rev-vdW-DF2": -0.72, "r²SCAN+rVV10": -0.73, "optB88-vdW": -0.76, "RPBE": -0.71}}, {"step": "SiH3* → SiH2* + H*", "times": "4", "rev-vdW-DF2": [0.0, 0.61, 6.9, 7.9, 8.7], "r²SCAN+rVV10": [0.0, 0.59, 7.1, 8.1, 8.8], "optB88-vdW": [0.0, 0.64, 6.5, 7.6, 8.4], "RPBE": [0.01, 0.56, 7.4, 8.3, 9.0], "bonds_at_the_saddle": "Si–H 1.83 Å", "log10_prefactor": 13.3}, {"step": "SiH2* → SiH* + H*", "times": "4", "rev-vdW-DF2": [-0.3, 0.32, 9.5, 10.0, 10.4], "r²SCAN+rVV10": [-0.38, 0.19, 10.9, 11.2, 11.4], "optB88-vdW": [-0.24, 0.39, 8.8, 9.4, 9.9], "RPBE": [-0.25, 0.24, 10.3, 10.7, 10.9], "bonds_at_the_saddle": "Si–H 1.88 Å", "log10_prefactor": 12.8}, {"step": "SiH* → Si* + H*", "times": "4", "rev-vdW-DF2": [0.0, 0.35, 9.8, 10.4, 10.8], "r²SCAN+rVV10": [0.0, 0.4, 9.2, 9.9, 10.4], "optB88-vdW": [0.08, 0.36, 9.7, 10.3, 10.7], "RPBE": [-0.04, 0.26, 10.7, 11.2, 11.5], "bonds_at_the_saddle": "Si–H 2.01 Å", "log10_prefactor": 13.5}, {"step": "2 H* → H2*", "times": "8", "note": "Its top is the highest of several saddles.", "rev-vdW-DF2": [1.01, 1.18, 2.1, 4.3, 6.0], "r²SCAN+rVV10": [1.17, 1.29, 0.9, 3.4, 5.2], "optB88-vdW": [0.96, 1.14, 2.5, 4.7, 6.3], "RPBE": [0.86, 1.11, 2.8, 5.0, 6.5], "bonds_at_the_saddle": "H–H 0.76 Å", "log10_prefactor": 14.8}, {"step": "H2* → H2(g)", "times": "8", "rev-vdW-DF2": [0.06, 0.06, 11.4, 11.4, 11.3], "r²SCAN+rVV10": [0.05, 0.05, 11.5, 11.4, 11.4], "optB88-vdW": [0.07, 0.07, 11.3, 11.2, 11.2], "RPBE": [-0.01, 0.0, 12.2, 12.0, 11.8], "log10_prefactor": 11.9}]}]}, "competing_reactions": {"fastest_steps_of_each_reactant_and_ligand": {"MoI4*": [{"step": "MoI4* → MoI3* + I*, with no saddle by assumption", "values": "as above"}, {"step": "MoI4* → MoI3* + I*", "note": "Its top isn't a converged saddle, but is held where a learned potential's was.", "rev-vdW-DF2": [-2.36, 0.34, 8.6, 9.3, 9.7], "r²SCAN+rVV10": [-2.5, 0.21, 10.0, 10.4, 10.7], "optB88-vdW": [-2.23, 0.42, 7.8, 8.5, 9.1], "RPBE": [-2.15, 0.61, 5.8, 6.9, 7.7], "log10_prefactor": 12.3}, {"step": "MoI4* + Si* → MoI3* + SiI*", "rev-vdW-DF2": [-1.96, 7.6, 8.5, 9.2], "r²SCAN+rVV10": [-2.11, 0.64, 6.2, 7.4, 8.2], "optB88-vdW": [-1.9, 0.44, 8.4, 9.2, 9.7], "RPBE": [-1.92, 0.52, 7.4, 8.4, 9.1], "bonds_at_the_saddle": "Mo–I 3.89 Å, I–Si 2.73 Å", "log10_prefactor": 13.0}, {"step": "MoI4* → MoI4(g)", "rev-vdW-DF2": [3.69, 3.69, -19.8, -13.1, -8.5], "r²SCAN+rVV10": [3.5, 3.5, -17.7, -11.4, -7.0], "optB88-vdW": [3.6, 3.6, -18.7, -12.3, -7.7], "RPBE": [1.73, 1.73, 1.1, 4.1, 6.2], "log10_prefactor": 19.4}], "SiH4*": [{"step": "SiH4* → SiH3* + H*, with no saddle by assumption", "values": "as above"}, {"step": "SiH4* → SiH3* + H*", "note": "Its top isn't a converged saddle, but is held where a learned potential's was.", "rev-vdW-DF2": [-0.72, 0.2, 10.9, 11.3, 11.6], "r²SCAN+rVV10": [-0.73, 0.23, 10.6, 11.1, 11.4], "optB88-vdW": [-0.76, 0.16, 11.4, 11.7, 11.9], "RPBE": [-0.71, 0.22, 10.7, 11.1, 11.4], "log10_prefactor": 13.1}, {"step": "SiH4* → SiH4(g)", "rev-vdW-DF2": [1.12, 1.12, 4.3, 6.3, 7.6], "r²SCAN+rVV10": [1.26, 1.26, 2.8, 5.1, 6.6], "optB88-vdW": [1.0, 1.0, 5.6, 7.3, 8.5], "RPBE": [0.52, 0.52, 10.7, 11.6, 12.2], "log10_prefactor": 16.1}], "H2*": [{"step": "H2* → H2(g)", "values": "as above"}, {"step": "H2* → 2 H*", "note": "Its top is the highest of several saddles.", "rev-vdW-DF2": [-1.01, 0.17, 9.3, 9.6, 9.8], "r²SCAN+rVV10": [-1.17, 0.12, 9.8, 10.1, 10.2], "optB88-vdW": [-0.96, 0.18, 9.2, 9.5, 9.8], "RPBE": [-0.86, 0.25, 8.5, 8.9, 9.2], "bonds_at_the_saddle": "H–H 0.76 Å", "log10_prefactor": 11.1}, {"step": "H2* + I* → HI* + H*", "rev-vdW-DF2": [0.98, 1.4, -4.5, -2.1, -0.3], "r²SCAN+rVV10": [0.92, 1.4, -4.5, -2.1, -0.3], "optB88-vdW": [1.07, 1.47, -5.2, -2.6, -0.8], "RPBE": [1.12, 1.48, -5.3, -2.8, -0.9], "bonds_at_the_saddle": "H–H 1.45 Å, H–I 1.75 Å", "log10_prefactor": 10.3}]}, "the_precursor_alone": {"about": "One dose and purge of the precursor on the clean face at 400 °C, in rev-vdW-DF2's simulation.", "gases_given_off_less_taken_up_per_nm2": {"MoI4(g)": -2.7, "I2(g)": 1.6, "I(g)": 0.066, "MoI3(g)": 0.053}, "left_on_each_nm2": {"MoI3*": 2.2, "MoI2*": 0.45}, "doubt": "For its gases to leave at 400 °C, the model's crowding has to weaken their binding: I2's by at least 1.7 eV. On a real face they may stay, or react in another way.", "one_of_its_routes": "MoI4(g) → MoI3* + 1/2 I2(g)", "steps": [{"step": "MoI4(g) → MoI4*", "values": "as above"}, {"step": "MoI4* → MoI3* + I*, with no saddle by assumption", "values": "as above"}, {"step": "2 I* → I2(g)", "times": "1/2", "note": "No minimum was found for I2*, whose pieces stand for it.", "rev-vdW-DF2": [3.96, 3.96, -25.6, -18.4, -13.4], "r²SCAN+rVV10": [4.2, 4.2, -28.1, -20.5, -15.1], "optB88-vdW": [3.96, 3.96, -25.6, -18.4, -13.4], "RPBE": [2.94, 2.94, -14.7, -9.4, -5.7], "log10_prefactor": 16.4}]}, "by_thermodynamics": {"about": "Each reactant's most favourable overall reaction by itself or with the film, whatever its rate, among the calculated solids and this network's gases, by rev-vdW-DF2's free energy at 300 °C.", "MoI4": {"reaction": "1/11 Mo5Si3(s) + MoI4(g) → 16/11 MoI2(s) + 3/11 SiI4(g)", "electronic energy, and free energy at 200, 300 and 400 °C with each gas at 1 bar, in eV": {"rev-vdW-DF2": [-2.13, -1.23, -1.05, -0.87], "r²SCAN+rVV10": [-1.99, -1.08, -0.91, -0.73], "optB88-vdW": [-2.21, -1.3, -1.12, -0.95], "RPBE": [-0.81, 0.1, 0.27, 0.45]}, "agreement": "The functionals disagree on the sign at 300 °C, where they differ by up to 1.39 eV, or 166% of its mean size."}, "SiH4": {"reaction": "1/7 Mo5Si3(s) + SiH4(g) → 5/7 MoSi2(s) + 2 H2(g)", "electronic energy, and free energy at 200, 300 and 400 °C with each gas at 1 bar, in eV": {"rev-vdW-DF2": [-0.77, -1.26, -1.35, -1.44], "r²SCAN+rVV10": [-0.77, -1.25, -1.34, -1.44], "optB88-vdW": [-0.55, -1.04, -1.13, -1.22], "RPBE": [-0.56, -1.04, -1.13, -1.23]}, "agreement": "The functionals agree on the sign at 300 °C, where they differ by up to 0.22 eV, or 18% of its mean size."}, "H2": "none"}, "decomposition_in_the_gas": {"method": "Single points in Gaussian bases in our DFT code, on PBE0-D3(BJ) structures, for the single steps that a search with the learned potential OrbMol-v2 found likeliest. Saddles have transition-state theory's rates, and bonds that break without one a ceiling, from rejoining at every collision. The rates are for 10 Pa of the vapour in 100 Pa of N2, and are forward ones alone, so less is lost where the products rejoin. Surfaces, chains and routes of several steps aren't counted, and can be far faster. Against 5 measured rates of silanes' and aluminium alkyls' eliminations at high pressure, the rates were off by a mean factor of 18.1 in ωB97M-V, 19.8 in PBE0-D3(BJ) and 86.0 in r²SCAN-D4. As free-energy barriers, in ωB97M-V, 8 differences between them of over 0.2 eV (0.68 on average) were 29% off, and 100% had the right sign. So ωB97M-V missed our pass mark (tenfold, with differences under 50% off and 85% right in sign). No transition metal's rate was checked, nor the slowing at low pressure. These rates aren't in the simulation.", "MoI4": {"fastest_at_400_°C": "MoI4 → MoI3 + I", "doubts": ["Some of these results are doubtful; see the notes after them."], "log10 of a ceiling on the calculated channels' forward rate per second at 200, 300 and 400 °C": {"ωB97M-V": [-5.8, -2.7, -0.6], "PBE0-D3(BJ)": [-8.7, -5.0, -2.5], "r²SCAN-D4": [-10.2, -6.2, -3.5], "ωB97M(2)": [-9.8, -5.8, -3.2], "CCSD(T)": [-8.4, -4.8, -2.3]}, "notes_on_the_results": {"doubts": ["ωB97M-V's energy of MoI4 → MoI3 + I is 27 kJ/mol below CCSD(T)'s 251 (both electronic), so the main value is unsure."]}}, "SiH4": {"fastest_at_400_°C": "SiH4 → SiH2 + H2", "doubts": ["This molecule is one of the check's. At 837 °C and high pressure, ωB97M-V's rate for single molecules is 7.4 times too slow."], "log10 of the calculated channels' forward rate per second at 200, 300 and 400 °C": {"ωB97M-V": [-13.9, -9.4, -6.3], "PBE0-D3(BJ)": [-14.8, -10.2, -6.9], "r²SCAN-D4": [-15.2, -10.5, -7.2], "ωB97M(2)": [-14.9, -10.2, -7.0], "CCSD(T)": [-14.4, -9.8, -6.7]}}, "H2": {"fastest_at_400_°C": "H2 → 2 H", "log10 of a ceiling on the calculated channels' forward rate per second at 200, 300 and 400 °C": {"ωB97M-V": [-39.8, -31.6, -25.8], "PBE0-D3(BJ)": [-38.0, -30.1, -24.5], "r²SCAN-D4": [-39.4, -31.3, -25.6], "ωB97M(2)": [-39.8, -31.6, -25.8], "CCSD(T)": [-40.2, -31.9, -26.1]}}}}, "simulated_growth": {"about": "Simulated every 25 °C. Growth is the metal's atoms a nm² in the last cycle, and counts from 0.15. It's unlimited, as in chemical vapour deposition, if it's over 30 or if a dose of the precursor by itself still deposits over a quarter as much after 200 to 1,900 s of it, on the shared steps, which lack any traps or routes that this cycle's add. That deposit may then still be changing, by tenfold or more. What one reactant deposits otherwise is named at about that share, and etching is a net loss of the metal. Such rates assume an endless supply of gas. Self-limited growth needn't be saturated, since the cycle may clear the residues that stop a reactant by itself. A window is where growth is self-limited, the metal's share of the deposit is within 9 at.% of the film's, the precursor doesn't go on depositing with its residues, and no foreign solid is named. One is named only if it's favoured at the end of every dose (in unlimited growth, of the precursor's), among the elements and the incomplete set of compounds, nearly all binary, that were calculated. The face also has to hold over one atom a nm² of each of its foreign elements, even if only in whole ligands, so a solid may be favoured within a window too. Of several, the one that gains most for each of its atoms is named, though another may be more stable. Where the cycles swing, and no solid passes that test in all of them, one that passes it in over half of them is named. Wherever growth passed those tests as self-limited, up to five cycles were also run with the precursor's dose 100 times as long, and likewise with that of any co-reactant with Al or Zn. The precursor's part of a deposit is its metal, and that co-reactant's is all the rest. Unless that part was then under 4.5 atoms a nm², or under 7.5 times the usual growth, whole runs followed with the dose 10 and 100 times as long, and one that swings gives its mean. A rise from one length to the next is steep if each usual dose's length adds over 0.15 atoms a nm², and over a quarter of the usual growth. Growth doesn't count as self-limited where that part passes 45 atoms a nm² (80 for the precursor on a metal, with a co-reactant of Si or B, or with one of Al or Zn where the precursor alone deposits under 0.15) with or after a steep rise, even if it then levels off. Where the hundredfold dose gave under 45, but over 13.5 and over 22.5 times the usual growth, a dose 1,000 times as long was run too, which counts only if its own rise is steep. All those runs start from the clean face, which a longer dose can poison sooner, so a rise can be missed. The amounts are given up to 400 °C, and not for the further runs. All four functionals put every checked deposition from a halide, a carbonyl or RuO4 too far uphill, by about half of its enthalpy's mean size, so a lack of growth, or etching, may be false even where they agree.", "doubt": "Any metal from the precursor by itself grows at this compound face's rates, though it would soon cover the face, so such growth may be false. MoI3 leaves as fast as its vapour pressure in the model allows at 400 to 500 °C in rev-vdW-DF2; 425 to 550 °C in r²SCAN+rVV10; 425 to 525 °C in optB88-vdW. That rate is an upper bound, and the pressure can be several powers of ten off, so any etching, onset or end of growth there is unsure. In rev-vdW-DF2 MoI4's dose is over 10,000 times its vapour pressure at 50 to 75 °C, so it would probably just condense there. The model doesn't let it, so any growth there may be false. Growth counts as self-limited at 450 °C in rev-vdW-DF2; 500 to 550 °C in r²SCAN+rVV10, though it's unlimited at a lower temperature. Only thresholds tell the two apart, so it may still rise in step with the dose.", "rev-vdW-DF2": {"outcomes": {"50 to 375 °C": "no growth of Mo5Si3", "400 to 425 °C": "unlimited growth, off the film's composition", "450 °C": "self-limited growth, off the film's composition", "475 to 650 °C": "unlimited growth, off the film's composition"}, "°C": [100, 150, 200, 250, 300, 350, 400], "Mo in a cycle": [0, 0, 0, 0, 0, 0.016, 0.28], "Si in a cycle": [0, 0, 0, 0, 0, 0.031, 0.56], "Mo from the precursor alone": [0, 0, 0, 0, 0, 0.011, 0.13], "at_375_°C_where_the_cycles_give_no_growth": {"left_on_each_nm2": {"Si*": 18, "MoI3*": 1.9, "MoI2*": 0.69}, "most_limiting_step": "MoI* → Mo* + I*, in the dose and purge of MoI4. Its barrier on the bare face is 1.25 eV. Made ten times faster both ways, it raises the growth a few cycles later from 0.05 to 0.24, the most of 14 tried that pile up no residue. Over the last 20 of 200 more cycles the mean growth is 0.24 with that haste, and 0.05 without. It makes a bare adatom, which real growth may not need."}}, "r²SCAN+rVV10": {"outcomes": {"50 to 450 °C": "no growth of Mo5Si3", "475 °C": "unlimited growth, off the film's composition", "500 to 550 °C": "self-limited growth, off the film's composition", "575 to 650 °C": "unlimited growth, off the film's composition"}, "°C": [100, 150, 200, 250, 300, 350, 400], "Mo in a cycle": [0, 0, 0, 0, 0, 0, 0.011], "Si in a cycle": [0, 0, 0, 0, 0, 0, 0.022], "Mo from the precursor alone": [0, 0, 0, 0, 0, 0, 0], "where_the_layer_swings_from_cycle_to_cycle_so_that_the_last_ones'_mean_is_given": "500 °C", "at_400_°C_where_the_cycles_give_no_growth": {"left_on_each_nm2": {"Si*": 18, "MoI2*": 1.5, "MoI3*": 1.2}, "most_limiting_step": "I* → I(g), in the dose and purge of MoI4. Its barrier on the bare face is 3.14 eV. Made ten times faster both ways, it raises the growth a few cycles later from 0.011 to 0.034, the most of 14 tried that pile up no residue. Over the last 20 of 200 more cycles the mean growth is 0.035 with that haste, and 0.011 without."}}, "optB88-vdW": {"outcomes": {"50 to 375 °C": "no growth of Mo5Si3", "400 to 425 °C": "unlimited growth, off the film's composition", "450 °C": "growth, off the film's composition; the deposit rises steeply with a longer dose of MoI4, to several layers", "475 to 500 °C": "unlimited growth, off the film's composition", "525 to 550 °C": "unlimited growth, off the film's composition; a dose converts or removes nearly all of the main solid within reach, so the amounts may depend on that assumed depth", "575 to 650 °C": "unlimited growth, off the film's composition"}, "°C": [100, 150, 200, 250, 300, 350, 400], "Mo in a cycle": [0, 0, 0, 0, 0, 0.02, 0.36], "Si in a cycle": [0, 0, 0, 0, 0, 0.04, 0.73], "Mo from the precursor alone": [0, 0, 0, 0, 0, 0.016, 0.17], "at_375_°C_where_the_cycles_give_no_growth": {"left_on_each_nm2": {"Si*": 18, "MoI3*": 2.1, "MoI2*": 0.52, "I*": 0.081}, "most_limiting_step": "MoI* → Mo* + I*, in the dose and purge of MoI4. Its barrier on the bare face is 1.16 eV. Made ten times faster both ways, it raises the growth a few cycles later from 0.09 to 0.31, the most of 15 tried that pile up no residue. Over the last 20 of 200 more cycles the mean growth is 0.31 with that haste, and 0.09 without. It makes a bare adatom, which real growth may not need."}}, "RPBE": {"outcomes": {"50 to 325 °C": "no growth of Mo5Si3", "350 °C": "self-limited growth, off the film's composition", "375 to 450 °C": "unlimited growth, off the film's composition", "475 °C": "unlimited growth, off the film's composition; a dose converts or removes nearly all of the main solid within reach, so the amounts may depend on that assumed depth", "500 to 650 °C": "unlimited growth, off the film's composition"}, "°C": [100, 150, 200, 250, 300, 350, 400], "Mo in a cycle": [0, 0, 0, 0, 0.019, 0.67, 4.1], "Si in a cycle": [0, 0, 0, 0, 0.038, 1.3, 8.3], "Mo from the precursor alone": [0, 0, 0, 0, 0.006, 0.16, 2.3], "atoms a nm² in a cycle with longer doses of MoI4": {"350 °C": {"times as long": [1, 10, 100], "Mo": [0.67, 1.5, 13], "Si": [1.3, 3.1, 25]}}, "where_the_layer_swings_from_cycle_to_cycle_so_that_the_last_ones'_mean_is_given": "400 °C", "at_325_°C_where_the_cycles_give_no_growth": {"left_on_each_nm2": {"Si*": 18, "MoI2*": 2.5, "MoI3*": 0.2, "I*": 0.13}, "most_limiting_step": "MoI* → Mo* + I*, in the dose and purge of H2. Its barrier on the bare face is 1.29 eV. Made ten times faster both ways, it raises the growth a few cycles later from 0.12 to 0.62, the most of 16 tried that pile up no residue. Over the last 20 of 200 more cycles the mean growth is 0.62 with that haste, and 0.12 without. It makes a bare adatom, which real growth may not need."}}, "rev-vdW-DF2, if every adsorbate crowds every other": {"50 to 650 °C": "no growth of Mo5Si3"}, "rev-vdW-DF2, if a metal atom can join or leave the film with one halogen, as at a kink": {"50 to 275 °C": "no growth of Mo5Si3", "300 to 350 °C": "self-limited growth, off the film's composition", "375 °C": "growth, off the film's composition; the deposit rises steeply with a longer dose of MoI4, to several layers", "400 °C": "unlimited growth, off the film's composition", "425 to 450 °C": "unlimited growth, off the film's composition; a dose converts or removes nearly all of the main solid within reach, so the amounts may depend on that assumed depth", "475 to 650 °C": "unlimited growth, off the film's composition"}}, "one_simulated_cycle": {"about": "Cycle 6 of rev-vdW-DF2's simulation at 400 °C, on each nm². Only the largest amounts are given.", "doses": [{"dose": "MoI4", "gases_given_off_less_taken_up": {"SiI2(g)": 0.36, "MoI4(g)": -0.33, "I2(g)": 0.16, "MoI3(g)": 0.054, "I(g)": 0.021}, "left_after_its_purge": {"Si*": 17, "MoI2*": 1.4, "MoI3*": 1.2, "I*": 0.098}, "change_in_solids": {"MoSi2(s)": 0.23}}, {"dose": "SiH4", "gases_given_off_less_taken_up": {"H2(g)": 1.8, "SiH4(g)": -0.92}, "left_after_its_purge": {"Si*": 18, "MoI2*": 1.4, "MoI3*": 1.2, "I*": 0.14}, "change_in_solids": {"MoSi2(s)": 0.025}}, {"dose": "H2", "gases_given_off_less_taken_up": {"HI(g)": 0.088, "H2(g)": -0.044}, "left_after_its_purge": {"Si*": 18, "MoI2*": 1.5, "MoI3*": 1.1, "I*": 0.18}, "change_in_solids": {"MoSi2(s)": 0.024}}]}, "simulated_window_up_to_400_°C": {"rev-vdW-DF2": "none", "r²SCAN+rVV10": "none", "optB88-vdW": "none", "RPBE": "none", "agreement": "No functional has one.", "rev-vdW-DF2, if every adsorbate crowds every other": "none", "rev-vdW-DF2, if a metal atom can join or leave the film with one halogen, as at a kink": "none", "self-limited growth, without the window's other conditions": {"rev-vdW-DF2": "none", "r²SCAN+rVV10": "none", "optB88-vdW": "none", "RPBE": "350 °C"}}}